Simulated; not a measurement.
{"formula": "Ra2OsO6", "space_group": "Fm-3m", "property": "electric field gradients and quadrupole couplings", "method": {"name": "r²SCAN", "program": "dft", "known_error": "In our tests on 74 crystals, 83 quadrupole couplings of various elements lay typically 10% from the measured ones, and within 25% four times in five, though small ones can be far off."}, "notes": ["The gradients are for atoms at rest. Vzz is the tensor's principal value of largest size. A coupling is the size of eQVzz/h, for the isotope's tabulated quadrupole moment Q (Stone, IAEA, INDC(NDS)-0833, 2021).", "Spin–orbit coupling is left out, which can move the gradients at and beside Os. In our tests it moved some heavy elements' by next to nothing, and Bi's in Bi₂Se₃ by over half.", "The remaining notes are on the crystal's structure and ground state.", "Nearly all the compounds of Ra from which the hull is built are copies of like elements' compounds, so a missing competing phase is likelier than usual.", "The gap in r²SCAN is typically 20 to 30% too narrow, by our tests."], "values": {"sites": {"Ra": {"Vzz_1e21_V_per_m2": 0.0}, "Os": {"Vzz_1e21_V_per_m2": 0.0}, "O": {"Vzz_1e21_V_per_m2": 0.86, "asymmetry": 0.0, "Vzz_axis": "along ⟨100⟩ (towards a neighbouring Os)", "isotope": "17O", "quadrupole_coupling_size_MHz": 0.533, "highest_NQR_line_MHz": 0.16}}}, "structure": {"cell": {"a": 8.4}, "sites": [["Ra", "8c", 0.25, 0.25, 0.25], ["Os", "4a", 0, 0, 0], ["O", "24e", 0.2202, 0, 0]], "relaxed_in": "r²SCAN", "starting_structure": "a guess, made by putting other elements into another crystal's structure, with its cell estimated from like compounds, by learned potentials and a fit to DFT's volumes"}, "ground_state": {"method": "r²SCAN", "program": "dft", "energy_above_hull_meV_per_atom": 0, "magnetic_order": "none"}, "notes_on_the_results": {"notes": ["Among the atoms of O, Vzz lies along 3 different directions.", "By Löwdin's projections, O's p orbital along the axis of Vzz holds 1.60 electrons, and the two across it 1.61 each on average. These counts move charge from anions to cations, so they compare only between sites with like neighbours, and to about 0.03 electron. In our tests an imbalance of under 0.2 electron followed the gradient poorly."]}, "run_times": {"this_property": ["r²SCAN single point with electric field gradients (9 atoms, 7×7×7 k-mesh): 7 s on 4 vCPUs (AMD EPYC).", "r²SCAN single point (9 atoms, 7×7×7 k-mesh): 4 s on 4 vCPUs (AMD EPYC).", "Together these used 44 vCPU-seconds."]}}